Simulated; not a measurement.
{"formula": "RbAgThTe3", "space_group": "Cmcm", "property": "Bader charges", "method": {"name": "r²SCAN+rVV10, with Bader's analysis of the density", "program": "our DFT code", "known_error": "In our tests on over 100 crystals, our DFT code's and VASP's mean charges of an element differed by 0.01 e in the median, and by about 0.3 e at most, in perchlorates, where our DFT code's match a calculation with all the electrons."}, "notes": ["Sites are numbered by element in the order of the structure's list, and are given only where an element's atoms differ by 0.05 e or more.", "A Bader charge is not an oxidation state: in a salt it's usually smaller, and in an alloy it also counts how the atoms share the space.", "Our own script averages the atoms' charges, and gives any maximum of the density on a bond between two like atoms of a non-metal or metalloid to those atoms.", "The values leave out spin–orbit coupling.", "The remaining notes are on the crystal's structure and ground state.", "r²SCAN+rVV10 puts Cu's and Ag's filled d levels too high, so such a compound's gap is typically 0.6 to 1.1 eV too narrow, and can close.", "With spin–orbit coupling a gap in r²SCAN+rVV10 is usually too narrow, so it needn't be nearer the real one than the gap without."], "values": {"mean_charges_e": {"Rb": 0.8, "Ag": 0.0, "Th": 2.05, "Te": -0.95}, "charges_of_unlike_sites_e": {"Te1": -0.89, "Te2": -0.98}, "mean_basin_volumes_Å3": {"Rb": 28.8, "Ag": 23.0, "Th": 23.6, "Te": 44.8}}, "structure": {"cell": {"a": 4.532, "b": 15.817, "c": 11.704}, "sites": [["Rb", "4c", 0, 0.2491, 0.25], ["Ag", "4c", 0, 0.5356, 0.25], ["Th", "4a", 0, 0, 0], ["Te", "4c", 0, 0.9283, 0.25], ["Te", "8f", 0, 0.367, 0.5509]], "relaxed_in": "r²SCAN+rVV10", "starting_structure": "a calculated one from the Open Quantum Materials Database"}, "ground_state": {"method": "r²SCAN+rVV10", "program": "our DFT code", "energy_above_hull_meV_per_atom": 0, "magnetic_order": "none"}, "run_times": {"this_property": ["Our DFT code, r²SCAN+rVV10 single point with Bader charges (12 atoms, 120 k-points): 62 s on 4 vCPUs (Intel Xeon)."]}}